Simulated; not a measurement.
{"formula": "In(NO3)3·5H2O", "space_group": "C2/c", "property": "band gap", "method": {"name": "HSE06, without phonons or spin–orbit coupling, but for the values that name the coupling", "program": "dft", "known_error": "In our tests on crystals of molecules or rare-gas atoms, HSE06's gap was 2 to 4.6 eV narrower than our G₀W₀'s and 3.8 narrower than one measured band gap, though 0.3 above one edge of absorption."}, "notes": ["The nitrate ion also absorbs light near 4.1 eV, by an excitation within the ion, which a band gap leaves out (in water at 303 nm: Holliman et al., 2017, Sci. Rep. 7, 11105).", "HSE06's band edges were sought on its k-mesh, at points where the ground state's bands lie at or near their edges, and where its own levels pointed to a narrower gap. So a place that symmetry doesn't fix is usually taken from those bands, and is only rough.", "Coordinates of k are in the reciprocal axes of the conventional cell."], "values": {"band_gap_eV": 5.73, "gap_type": "indirect, but nearly direct", "valence_top_at": "near k = (0.3, 0, 0.44)", "conduction_bottom_at": "Γ", "least_direct_gap_eV": 5.75, "least_direct_gap_at": "Γ", "band_gap_with_spin_orbit_eV": 5.73}, "structure": {"cell": {"a": 10.147, "b": 9.038, "c": 11.315, "beta": 90.51}, "sites": [["In", "4e", 0, 0.1835, 0.25], ["N", "4e", 0, 0.8822, 0.25], ["N", "8f", 0.2132, 0.4881, 1.0053], ["H", "8f", 0.0419, 0.2941, 0.4815], ["H", "8f", 0.0484, 0.4886, 0.3066], ["H", "8f", 0.0749, 0.171, 0.012], ["H", "8f", 0.2553, 0.1811, 0.1972], ["H", "8f", 0.2437, 0.3315, 0.6636], ["O", "4e", 0, 0.4279, 0.25], ["O", "4e", 0, 0.7474, 0.25], ["O", "8f", 0.0156, 0.2267, 0.0636], ["O", "8f", 0.0632, 0.0432, 0.6739], ["O", "8f", 0.1614, 0.3959, 0.5466], ["O", "8f", 0.1678, 0.4331, 0.9122], ["O", "8f", 0.193, 0.0688, 0.9405], ["O", "8f", 0.2094, 0.2143, 0.2682]], "relaxed_in": "r²SCAN+rVV10", "starting_structure": "a calculated one from the Materials Project"}, "ground_state": {"method": "r²SCAN+rVV10", "program": "dft", "energy_above_hull_meV_per_atom": 0, "band_gap_eV": 4.23, "magnetic_order": "none"}, "notes_on_the_results": {"notes": ["Spin–orbit coupling doesn't change the gap in r²SCAN on this structure, and so is taken not to change HSE06's."]}, "run_times": {"this_property": ["HSE06 single point with band energies (56 atoms, 16 k-points, bands at 6 k-points): 42 s on 16 vCPUs (Intel Xeon).", "r²SCAN single point, 2 runs (56 atoms): 17 s (18 k-points) and 24 s (96 k-points) on 16 vCPUs (Intel Xeon).", "r²SCAN single point with band energies, 2 runs (56 atoms, 18 k-points): 10 s (bands at 29 k-points) and 11 s (bands at 55 k-points) on 16 vCPUs (AMD EPYC).", "r²SCAN+SOC single point with band energies (56 atoms, 18 k-points, with a search for the band edges over many further k-points): 19 s on 16 vCPUs (AMD EPYC).", "Together these used 33 vCPU-minutes.", "Of these, the runs added for a study of the band edges with spin–orbit coupling (methods run: r²SCAN, r²SCAN+SOC) used 22 vCPU-minutes.", "A calculation may also rest on runs that weren't added for it."]}}